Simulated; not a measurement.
{"formula": "CsKS", "space_group": "Pnma", "property": "electric field gradients and quadrupole couplings", "method": {"name": "r²SCAN+rVV10", "program": "dft", "known_error": "In our tests on 74 crystals, 83 quadrupole couplings of various elements lay typically 10% from the measured ones, and within 25% four times in five, though small ones can be far off."}, "notes": ["The gradients are for atoms at rest. Vzz is the tensor's principal value of largest size. A coupling is the size of eQVzz/h, for the isotope's tabulated quadrupole moment Q (Stone, IAEA, INDC(NDS)-0833, 2021).", "The remaining notes are on the crystal's structure and ground state.", "The gap in r²SCAN+rVV10 is typically 20 to 30% too narrow, by our tests."], "caution": "The crystal's structure or ground state is in some doubt; see the notes after the results.", "structure": {"cell": {"a": 8.52, "b": 5.145, "c": 9.302}, "sites": [["Cs", "4c", 0.0164, 0.25, 0.1816], ["K", "4c", 0.1483, 0.25, 0.5771], ["S", "4c", 0.2783, 0.25, 0.8945]], "relaxed_in": "r²SCAN+rVV10", "starting_structure": "a calculated one from the Alexandria database"}, "values": {"sites": {"Cs": {"Vzz_1e21_V_per_m2": 5.28, "asymmetry": 0.01, "isotope": "133Cs", "quadrupole_coupling_size_MHz": 0.438, "highest_NQR_line_MHz": 0.094}, "K": {"Vzz_1e21_V_per_m2": 0.77, "asymmetry": 0.61, "Vzz_axis": "towards a neighbouring S", "isotope": "39K", "quadrupole_coupling_size_MHz": 1.13, "highest_NQR_line_MHz": 0.599}, "S": {"Vzz_1e21_V_per_m2": 0.34, "asymmetry": 0.34, "isotope": "33S", "quadrupole_coupling_size_MHz": 0.578, "highest_NQR_line_MHz": 0.295}}}, "ground_state": {"method": "r²SCAN+rVV10", "program": "dft", "energy_above_hull_meV_per_atom": 0, "magnetic_order": "none"}, "notes_on_the_results": {"notes": ["The remaining notes are on the crystal's structure and ground state.", "Learned potentials relaxed some other structures of this formula and put them higher, and DFT didn't calculate them, so one may still be lower."]}, "run_times": {"this_property": ["r²SCAN+rVV10 single point with electric field gradients (12 atoms, 90 k-points): 20 s on 4 vCPUs (Intel Xeon)."]}}